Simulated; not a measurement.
{"formula": "Pb4Zr3TiO12", "space_group": "P1", "property": "surface energy and band edges", "of": {"face": "(0 0 1)", "terminations": ["PbO, with half a plane of O at 0.22 Å and Zr at 1.28 Å beneath it as cut", "half a plane of O, with Ti at 1.26 Å beneath it as cut"]}, "method": {"name": "r²SCAN on a slab", "program": "dft"}, "notes": ["The cut isn't flat, but goes round some atoms.", "The slab's two sides differ, so its energy and stress are their means, and any pair of numbers is in the order of the terminations.", "The slab is bare and stoichiometric. A learned potential (PET-OMat) chose its cut.", "The values leave out spin–orbit coupling.", "The remaining notes are on the crystal's structure and ground state.", "In a wide-gap oxide of Ti, V, Nb, Ta, Mo or W, the gap in r²SCAN is typically 0 to 15% below the measured edge of absorption, by our tests.", "With spin–orbit coupling a gap in r²SCAN is usually too narrow, so it needn't be nearer the real one than the gap without."], "caution": "Some of these results are doubtful; see the notes after them.", "values": {"mean_surface_energy_J_per_m2": null, "ionisation_energy_eV": null, "electron_affinity_eV": null}, "structure": {"cell": {"a": 5.81, "b": 5.876, "c": 10.075, "alpha": 73.4, "beta": 90.15, "gamma": 60.12}, "sites": [["Pb", "1a", 0, 0, 0], ["Pb", "1a", 0.2376, 0.5019, 0.7444], ["Pb", "1a", 0.4798, 0.0087, 0.476], ["Pb", "1a", 0.7277, 0.5178, 0.2364], ["Zr", "1a", 0.1369, 0.6946, 0.3721], ["Zr", "1a", 0.6442, 0.6903, 0.8777], ["Zr", "1a", 0.892, 0.1885, 0.6255], ["Ti", "1a", 0.3901, 0.1994, 0.1219], ["O", "1a", 0.0122, 0.8871, 0.5159], ["O", "1a", 0.0321, 0.3847, 0.0228], ["O", "1a", 0.0361, 0.3901, 0.4848], ["O", "1a", 0.2971, 0.8864, 0.7402], ["O", "1a", 0.3059, 0.9024, 0.2602], ["O", "1a", 0.3111, 0.3876, 0.2541], ["O", "1a", 0.5038, 0.9061, 0.0148], ["O", "1a", 0.5144, 0.39, 0.5116], ["O", "1a", 0.5263, 0.3901, -0.0004], ["O", "1a", 0.7748, 0.9036, 0.2382], ["O", "1a", 0.8227, 0.8853, 0.7706], ["O", "1a", 0.82, 0.3858, 0.7708]], "relaxed_in": "r²SCAN", "starting_structure": "a calculated one from the Materials Project", "slab": {"atoms": 60, "thickness_A": 28.5, "surface_cell": {"a": 5.81, "b": 5.85, "gamma": 119.5}}}, "ground_state": {"method": "r²SCAN", "program": "dft", "energy_above_hull_meV_per_atom": 35, "magnetic_order": "none"}, "notes_on_the_results": {"notes": ["As cut, the slab has an electric field inside, from a polar cut or from charge that passes between its sides, and it wasn't relaxed. Another termination of this face needn't have one. Such a field tilts a slab's levels, and makes its energy depend on its thickness. So its figures are unreliable, and none is given as a value.", "The cut breaks 10.1 Pb–O (2.43 to 2.79 Å), 6.8 Ti–O (2.08 to 2.17 Å) and 3.4 Zr–O (2.26 Å) bonds per nm², besides 10.1 Pb–O (2.82 to 2.91 Å) contacts, for the two new faces together."], "on_the_method": {"known_error": "None applies, since it gives no value."}}, "run_times": {"this_property": ["The learned potential PET-OMat, first guess at the structure, which DFT may not use (20 atoms): 10 s on 4 vCPUs (AMD EPYC).", "The learned potential PET-OMat, screening and relaxations of candidate slabs, 6 runs (at most 128 atoms): from 2.5 min (1 face) to 12 min (18 faces) on 16 vCPUs, summing to 34 min.", "r²SCAN single point, 12 runs: from 14 s (40 atoms, 20 k-points) to 7.7 min (100 atoms, 50 k-points, cell with vacuum) on 16 vCPUs (AMD EPYC), summing to 35 min.", "r²SCAN single point, 2 runs (20 atoms, 48 k-points): 18 to 27 s each on 4 vCPUs (AMD EPYC).", "r²SCAN single point, 4 runs (200 atoms, cell with vacuum): from 9.6 min to 13 min (both of those: 30 k-points) on 32 vCPUs (AMD EPYC), summing to 43 min.", "r²SCAN single point, 14 runs: from 12 s (40 atoms, 20 k-points) to 7.1 min (100 atoms, 50 k-points, cell with vacuum) on 16 vCPUs, summing to 36 min.", "r²SCAN single point, 2 runs (20 atoms): 21 s (40 k-points) and 23 s (48 k-points) on 4 vCPUs (AMD EPYC).", "r²SCAN single point with band energies (20 atoms, 24 k-points, bands at 1 k-point): 17 s on 4 vCPUs (AMD EPYC).", "HSE06 single point with band energies (20 atoms, 24 k-points, bands at 3 k-points): 43 s on 16 vCPUs (AMD EPYC).", "Together these used 51 vCPU-hours.", "These runs were for 10 cuts of its faces together."]}}